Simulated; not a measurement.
{"formula": "LaGa2Al2", "space_group": "I4/mmm", "property": "plasma frequency and Fermi velocity", "method": {"name": "r²SCAN", "program": "The DFT code and BoltzTraP2 26.3.1", "known_error": "In our tests on 28 metals, its plasma frequencies missed the measured ones by 13% in the median and were mostly too high, most of all in the magnets Fe and FeSn, at 1.7 and 2.6 times the measured."}, "notes": ["BoltzTraP2 interpolated the bands from 444 irreducible k-points. The sums over the Fermi surface are at 300 K, without spin–orbit coupling. The plasma frequency is Drude's, unscreened. All electrons are taken to have one mean free path λ, which isn't calculated. Correlations that make electrons heavier are left out."], "values": {"plasma_frequency_eV": 5.21, "rms_fermi_velocity_1e5_m_per_s": 6.97, "resistivity_times_mean_free_path_1e-16_ohm_m2": 13.3, "lowest_plasma_frequency_eV": 4.76, "highest_plasma_frequency_eV": 6.02, "resistivity_times_mean_free_path_along_best_axis_1e-16_ohm_m2": 10.0, "resistivity_times_mean_free_path_along_worst_axis_1e-16_ohm_m2": 15.8}, "structure": {"cell": {"a": 4.265, "c": 11.143}, "sites": [["La", "2a", 0, 0, 0], ["Ga", "4e", 0, 0, 0.386], ["Al", "4d", 0, 0.5, 0.25]], "relaxed_in": "r²SCAN", "starting_structure": "a calculated one from the Materials Project"}, "ground_state": {"method": "r²SCAN", "program": "dft", "energy_above_hull_meV_per_atom": 0, "magnetic_order": "none"}, "notes_on_the_results": {"notes": ["The plasma frequency is 4.76 eV in the ab plane and 6.02 along c, with a root mean square of 5.21.", "The resistivity times λ is 15.8 × 10⁻¹⁶ Ω m² in the ab plane and 10.0 along c, with a harmonic mean of 13.3."]}, "run_times": {"this_property": ["r²SCAN single point with band energies, 4 runs (5 atoms, 512 k-points): from 10 s (bands at 89 k-points) to 18 s (bands at 320 k-points) on 4 vCPUs (Intel Xeon), summing to 55 s.", "r²SCAN single point with band energies (5 atoms, 512 k-points, bands at 444 k-points): 7 s on 16 vCPUs (Intel Xeon).", "BoltzTraP2, band interpolation and Boltzmann transport, 3 runs (5 atoms, 4 bands): from 8 s (89 irreducible k-points) to 9 s (444 irreducible k-points) on 4 vCPUs (AMD EPYC), summing to 25 s.", "Together these used 7.2 vCPU-minutes."]}}